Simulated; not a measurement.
{"formula": "La2AgIn3", "space_group": "Pmm2", "property": "plasma frequency and Fermi velocity", "method": {"name": "r²SCAN", "program": "The DFT code and BoltzTraP2 26.3.1", "known_error": "In our tests on 28 metals, its plasma frequencies missed the measured ones by 13% in the median and were mostly too high, most of all in the magnets Fe and FeSn, at 1.7 and 2.6 times the measured."}, "notes": ["BoltzTraP2 interpolated the bands from 224 irreducible k-points. The sums over the Fermi surface are at 300 K, without spin–orbit coupling. The plasma frequency is Drude's, unscreened. All electrons are taken to have one mean free path λ, which isn't calculated. Correlations that make electrons heavier are left out.", "These are the figures of the magnetic order that is given, and can change much with that order."], "caution": "The crystal's structure or ground state is in some doubt; see the notes after the results.", "values": {"plasma_frequency_eV": 3.21, "rms_fermi_velocity_1e5_m_per_s": 4.38, "resistivity_times_mean_free_path_1e-16_ohm_m2": 22.8, "lowest_plasma_frequency_eV": 2.42, "highest_plasma_frequency_eV": 4.18, "resistivity_times_mean_free_path_along_best_axis_1e-16_ohm_m2": 13.0, "resistivity_times_mean_free_path_along_worst_axis_1e-16_ohm_m2": 44.8, "spin_polarisation_of_current_percent": -17}, "structure": {"cell": {"a": 3.906, "b": 4.948, "c": 8.568}, "sites": [["La", "1a", 0, 0, 0], ["La", "1b", 0, 0.5, 0.4958], ["Ag", "1c", 0.5, 0, 0.3271], ["In", "1c", 0.5, 0, 0.6552], ["In", "1d", 0.5, 0.5, 0.1725], ["In", "1d", 0.5, 0.5, 0.8335]], "relaxed_in": "r²SCAN", "starting_structure": "a calculated one from the Alexandria database"}, "ground_state": {"method": "r²SCAN", "program": "dft", "energy_above_hull_meV_per_atom": 26, "magnetic_order": "ferromagnetic", "kind_of_order_is_decided_in_this_method": false}, "notes_on_the_results": {"notes": ["The plasma frequency is 4.18 eV along a, 2.74 along b and 2.42 along c, with a root mean square of 3.21.", "The resistivity times λ is 13.0 × 10⁻¹⁶ Ω m² along a, 30.6 along b and 44.8 along c, with a harmonic mean of 22.8.", "The mean plasma frequency is 2.07 eV for the majority spin and 2.45 eV for the minority spin, which add in squares. In these sums the two spins have 0.27 and 0.30 states per eV and atom, with root-mean-square velocities of 4.12 and 4.61 × 10⁵ m/s. With one relaxation time, the current's spin polarisation is 17%, in favour of the minority spin.", "The remaining notes are on the crystal's structure and ground state.", "The crystal lies 26 meV per atom above another structure of this formula, one from our own calculations in space group P3m1.", "The magnetic order is undecided, since a rougher run with opposed spins, which are slight within the atomic spheres, ended near or below parallel spins and wasn't followed up. DFT often gives a metal weak moments that the real one lacks, so this one's may not be real."]}, "run_times": {"this_property": ["r²SCAN single point with band energies, 3 runs (6 atoms, 504 k-points, spin-polarised): from 52 s (bands at 224 k-points) to 90 s (bands at 90 k-points) on 16 vCPUs (Intel Xeon), summing to 3.7 min.", "BoltzTraP2, band interpolation and Boltzmann transport, 2 runs (6 atoms): 6 s (9 bands, 90 irreducible k-points) and 6 s (10 bands, 224 irreducible k-points) on 4 vCPUs (AMD EPYC).", "Together these used 59 vCPU-minutes."]}}